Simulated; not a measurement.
{"title": "the first reaction of F₂ near the Ge–H end group's bond of (*Ge)(*GeH)₂GeH, on Ge(110), with one H on each top Ge atom", "sort": "an etchant's first reaction at a bond", "process": "chemical etching, by neutral molecules or atoms in a vacuum, with no ions, light or solvent", "equation": "the surface + F₂(g) → 2 F (together on the site's own Ge49), with the surface's Ge45–Ge49 and Ge49–Ge57 parted, and Ge45–Ge57 formed", "notation": "A star marks an atom that is bound to the rest of the solid, a dot a dangling bond, and (g) one molecule or atom in the gas.", "surface": "Ge(110), with one H on each top Ge atom.", "molecules": ["F₂, fluorine"], "method": {"slab": "The slab was cut from the bulk crystal, with 5 atomic layers and an H-capped back. The lowest layer and its H are held. For this record DFT relaxed all but the 24 held atoms of the slab's 84 (Ge₆₀H₂₄), in a periodic cell of 12.00 by 11.31 Å at 90° (1.36 nm²) that is 25 Å high. The cell's sides and the held atoms' places were set beforehand, with our DFT code, another plane-wave PAW code.", "dft": "Plane-wave PAW DFT in VASP 6.6.1, with a cutoff of 500 eV, a 2×2 mesh of k-points shifted from Γ by 0.5 and 0.5 of a step, Gaussian smearing of 0.01 eV and a dipole correction. Each gas is one molecule in a box, at the same cutoff. The PAW datasets are VASP's F_GW_new, Ge_GW, Ge_d and H_GW, whose projectors are applied in real space on slabs. Of an element's two, the one with the d shell as valence is for its atoms in the bonds that the search named, those that leave, those bound to N, O or F before the step, and a gas's. Structures were converged on r²SCAN+rVV10's own forces, to 0.045 eV/Å unless a doubt says otherwise, by our optimiser, in which a learned potential only chooses the next point. Each energy is then a single point from a fresh start, with its total moment held at a whole number. Where a closed shell on a slab had orbitals that polarise easily, or a narrow gap, a start with opposed moments was tried too, and a triplet if that won, if the gap was narrow or, in r²SCAN+rVV10, if one atom had filled and empty levels close together. A molecule with a small gap was tried at other total moments. Other methods began from r²SCAN+rVV10's moments, and on a slab kept an open shell's total. The lowest state is given, and that search can miss a lower one. The values in HSE06-D3(BJ), rev-vdW-DF2 and RPBE are such single points on r²SCAN+rVV10's structures, and not those methods' own minima or saddles. RPBE has no dispersion term, so can put a state that dispersion binds, as it does a large adsorbed molecule, far too high. Short launches in RPBE start each run, seed its spins, and print the charges of r²SCAN+rVV10's orbitals, which they then hold still. Their energies and forces, of which VASP can warn, aren't used. HSE06's exact exchange is on VASP's coarser grid (PRECFOCK = Fast), which by an estimate puts about 1% of such cases off by 0.02 to 0.05 eV, or over 10% of a small value.", "search": "Paths were searched with the potential PET-MAD (PET-MAD-S 1.6, learned from r²SCAN without spin), with D3(BJ) added. From 3 choices of reacting atoms it relaxed 80 poses with the bonds half made, tried to climb from 16 of them to saddles, and drove the bonds from 10 other starts, and found 10 paths, repeats included. The choices were of these sorts: end on; side on. One of the lowest paths was then tried in DFT. A lower path, or another reaction altogether, may exist. Any barrier between the gas and the path's start wasn't searched for in DFT. Beside those counts, a second search from 40 new starts, with another learned potential, offered DFT no further path. Paths that begin after some other reaction were refused.", "clusters": "A value “on a cluster” is the slab's in HSE06-D3(BJ), plus the named method's less HSE06-D3(BJ)'s on H20F2Ge12, which is cut from each structure around the reacting atoms, with H on its 16 cut bonds. A gas is its own cluster. Those runs are PySCF's, all-electron and scalar-relativistic (X2C), with density fitting and no counterpoise correction. The functionals are in x2c-TZVPPall with added diffuse functions, and the VV10 and rVV10 terms are evaluated on densities that were converged without them. Whatever the cluster leaves out, such as most of a molecule's binding by dispersion, stays the hybrid's. As a test of the cut, the change from r²SCAN+rVV10 to HSE06-D3(BJ) in the reaction energy differs by 0.06 eV between cluster and slab, or 1% of that value. In six steps of deposition, ωB97M-V's values on a cluster lay a mean 0.07 eV (6%) from its values on the whole slab in our DFT code, mostly binding more, and 0.19 eV (25%) for one adsorption.", "zero_point_terms": "They are harmonic, from the vibrations of 9 atoms at and around the reacting bonds, with all the others held. DFT's are from central differences of 0.03 Å, which soften the turning of an X–H, so that a free H₂'s or HF's reads up to about 200i cm⁻¹. "}, "known_errors": ["Where 17 saddles from the same search were set against experiments, mostly for small molecules on silicon and metals, r²SCAN+rVV10's energy from the gas was off by 0.38 eV on average (70% of their mean size), and too low in 16. Against seven measured activation energies of eliminations from silanes, halodisilanes and germanes in the gas, r²SCAN+rVV10 with zero-point terms was off by 0.18 eV on average (8%), and missed our mark on the changes between like reactions (0.28 eV off, or about 100% of their mean size). On those molecules ωB97M-V (7%) and CCSD(T) (5%) met our marks. The highest step of one atom's removal didn't predict the measured activation energies of eight whole etches of Si and SiO₂, and missed our mark. Three of those, all by halogens or their atoms, had a stage for which no path to a stable product was found, and the other five were off by 0.8 eV on average (about 80%). These checks, and any counts of repeated searches, are from calculations in our DFT code, another code. The quickest 26 of 28 steps that were searched afresh in both codes had the same sort of outcome, though in one a search found only a part of the path. Their r²SCAN+rVV10 barriers and other energies differed by a mean 0.018 eV (under 2%), and by at most 0.05 eV but for two reaction energies (0.13 and 0.28 eV), whose searches probably found different products. The other 2 weren't compared.", "In a random 44 steps with a whole barrier, a harder search from another seed moved that by a mean 0.04 eV (3%), and lowered no highest saddle by over 0.05 eV, but in two it found only a barrier 0.3 or 0.5 eV (5 or 48%) higher. Of eight with a partial or stray path, it lowered one by 1.05 eV (75% of those barriers' mean). Of 11 with no barrier, it gave a saddle in one. ", "Energies are electronic ones, extrapolated to no smearing, with no zero-point, thermal or entropy terms and no spin–orbit coupling. They hold for this slab and coverage, and the slab's size wasn't varied for this case.", "Only this bond was searched, so the etchant may react more easily at another. "], "doubts": ["Some of these results are doubtful; see the notes after them."], "reacting_bonds": {"mechanism_searched": "A search for the cleavage of just this bond found no path from the whole etchant and surface. So this one asked only for one F–F bond's parting beside it, and the equation tells what followed.", "how_the_search_began": "side on", "bonds_to_break": ["F85–F86"], "pairs_that_the_search_drew_together": ["Ge49–F85", "H73–F86"], "bonds_free_to_break_or_stay": ["Ge49–H73"]}, "outcome": "No barrier was found along this path. DFT followed it downhill to the reacted state. It starts 0.21 eV below the reactants apart, with the gas's nearest atom 2.5 Å from one of the surface's.", "values": [{"quantity": "barrier from the path's start to its end", "definition": "No saddle was found, in r²SCAN+rVV10. The other methods didn't test that.", "eV": {"r²SCAN+rVV10": 0.0}}, {"quantity": "reaction energy", "definition": "The energy of the path's end less that of the reactants apart. It's negative where the step releases energy. The product is the minimum in which this path ends, and may not be the lowest.", "eV": {"r²SCAN+rVV10": -5.07, "HSE06-D3(BJ)": -4.84, "rev-vdW-DF2": -5.09, "RPBE": -4.89, "ωB97M-V on a cluster": -5.0}, "agreement": "The slab's 3 methods with dispersion agree on the sign, and span 0.25 eV, or 5% of r²SCAN+rVV10's value. RPBE, without dispersion, has the same sign as r²SCAN+rVV10.", "zero_point_term_to_add_eV": {"r²SCAN+rVV10": 0.05}}], "states": {"about": "All of these are r²SCAN+rVV10's, unless a key names another method. An atom's number is its place in the cell, and a bonded neighbour is any atom within about 1.3 times the sum of the covalent radii, which at a saddle can be a mere contact. Energies count from the surface before the step, with any arriving gas far away. Stiff vibrations are the harmonic ones above 1300 cm⁻¹, of the atoms around the reacting bonds alone. A slab's gap and edges are those of the whole thin slab at its k-points, surface states and underside included, so they aren't the material's own. Those points omit Γ, so they can overstate even the slab's gap, and serve only to compare states. Where a molecule has no bound empty level, its LUMO is a state of its box. The dipole is the whole cell's, and is positive where its positive end is on top. Bader's charges are left out where their basins were doubtful, and on a slab with covalent bonds between like atoms, where their signs can mislead. Hirshfeld's are on another scale, and are usually several times smaller. ", "in_order": [{"state": "the surface before the step", "is": "a minimum", "lengths_Å": {"Ge49–H73": 1.54}, "stiff_vibrations_per_cm": [2040, 2063, 2066], "bonded_neighbours_Å": {"Ge49": "H73 1.54, Ge55 2.43, Ge57 2.43, Ge45 2.44", "H73": "Ge49 1.54"}, "hirshfeld_charges_e": {"Ge49": 0.06, "H73": -0.06}, "gap_eV": {"r²SCAN+rVV10": 2.13, "HSE06-D3(BJ)": 2.47}, "band_edges_from_the_vacuum_eV": {"r²SCAN+rVV10": {"highest_filled": -4.97, "lowest_empty": -2.84}, "HSE06-D3(BJ)": {"highest_filled": -5.13, "lowest_empty": -2.66}}, "dipole_e_Å": 0.0}, {"state": "the arriving gas", "is": "a molecule of F₂", "lengths_Å": {"F85–F86": 1.4}, "bonded_neighbours_Å": {"F85": "F86 1.40", "F86": "F85 1.40"}, "hirshfeld_charges_e": {"F85": 0.0, "F86": 0.0}, "homo_lumo_gap_eV": {"r²SCAN+rVV10": 4.66, "HSE06-D3(BJ)": 7.13}}, {"state": "the path's start", "is": "no minimum, but the point from which DFT's free relaxation began, as the potential's search placed it", "energy_eV": -0.21, "lengths_Å": {"F85–F86": 1.63, "Ge49–F85": 3.49, "H73–F86": 2.53, "Ge49–H73": 1.54}}, {"state": "the path's end", "is": "a minimum", "energy_eV": -5.07, "lengths_Å": {"F85–F86": 2.7, "Ge49–F85": 1.75, "H73–F86": 2.65, "Ge49–H73": 1.53}, "stiff_vibrations_per_cm": [2073, 2095, 2103], "bonded_neighbours_Å": {"Ge49": "H73 1.53, F86 1.74, F85 1.75, Ge55 2.43", "H73": "Ge49 1.53", "F85": "Ge49 1.75", "F86": "Ge49 1.74"}, "hirshfeld_charges_e": {"Ge49": 0.41, "H73": -0.04, "F85": -0.25, "F86": -0.24}, "gap_eV": {"r²SCAN+rVV10": 1.41, "HSE06-D3(BJ)": 1.75}, "dipole_e_Å": -0.54, "other_bonds_since_the_reactants": "Ge45–Ge57 and Ge49–F86 formed, and Ge45–Ge49 and Ge49–Ge57 parted"}]}, "structures": {"about": "Positions in Å of the reacting groups and the atoms that hold them, with the vacuum along +z. The minima and saddles are r²SCAN+rVV10's. The slab is periodic in its plane, so two bonded atoms may be printed a cell apart.", "the path's start": "Ge45 5.99 0.02 13.26; Ge49 5.97 1.39 15.29; Ge55 4.00 2.80 15.25; Ge57 7.96 2.80 15.28; H73 5.96 0.45 16.51; F85 6.15 2.06 18.70; F86 6.09 0.47 19.03", "the path's end": "Ge45 6.24 0.25 13.33; Ge49 4.85 2.08 17.20; Ge55 3.51 3.05 15.42; Ge57 7.51 2.15 14.65; H73 5.65 0.78 17.17; F85 3.57 1.78 18.36; F86 5.80 3.28 18.05"}, "notes_on_the_results": {"doubts": ["By the path's end, Ge45–Ge49 and Ge49–Ge57 parted too. The search didn't ask for that, and the energies include it."]}, "run_times": ["search for the step's paths with the learned potential PET-MAD and D3(BJ), 2 runs (86 atoms): 943 to 4,069 s each on 16 vCPUs (AMD EPYC).", "starts for a second search with the learned potential PET-MAD and D3(BJ), 2 runs (86 atoms): 192 to 238 s each on 8 vCPUs (AMD EPYC, Intel Xeon).", "searches for saddles and their ends with a learned potential, and not DFT, 2 runs (86 atoms): 193 to 268 s each on one shared H100.", "search for the lowest product with the learned potential PET-MAD and D3(BJ) (86 atoms): 88 s on 16 vCPUs (Intel Xeon).", "first guesses at the step's saddles with the learned potential PET-MAD and D3(BJ) (86 atoms): 268 s on 16 vCPUs (Intel Xeon).", "relaxations with a learned potential, and not DFT (84 atoms): 14 s on one shared H100.", "checks of the proposed structures with the learned potential PET-MAD and D3(BJ) (86 atoms): 17 s on 8 vCPUs (Intel Xeon).", "single points of a molecule or a capped cluster in HSE06-D3(BJ), ωB97M-V, r²SCAN+rVV10, in a triple-zeta basis, in PySCF, 2 runs (32 to 34 atoms): 431 to 516 s each on 32 vCPUs (AMD EPYC, Intel Xeon).", "single points of a molecule or a capped cluster in HSE06-D3(BJ), ωB97M-V, r²SCAN+rVV10, in a triple-zeta basis, in PySCF (2 atoms): 13 s on 8 vCPUs (AMD EPYC).", "search for open lines to the bond with the learned potential PET-MAD and D3(BJ) (86 atoms): 423 s on 16 vCPUs (AMD EPYC)."]}